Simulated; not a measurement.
{"formula": "Ca2Pd3Ga4Ge", "space_group": "P-4m2", "property": "Bader charges", "method": {"name": "r²SCAN, with Bader's analysis of the density", "program": "our DFT code", "known_error": "In our tests on over 100 crystals, our DFT code's and VASP's mean charges of an element differed by 0.01 e in the median, and by about 0.3 e at most, in perchlorates, where our DFT code's match a calculation with all the electrons."}, "notes": ["Sites are numbered by element in the order of the structure's list, and are given only where an element's atoms differ by 0.05 e or more.", "A Bader charge is not an oxidation state: in a salt it's usually smaller, and in an alloy it also counts how the atoms share the space.", "Our own script averages the atoms' charges, and gives any maximum of the density on a bond between two like atoms of a non-metal or metalloid to those atoms.", "Electrons between the atoms, as in an electride, count as an atom's unless the density has a maximum there."], "values": {"mean_charges_e": {"Ca": 1.43, "Pd": -1.0, "Ga": 0.14, "Ge": -0.43}, "charges_of_unlike_sites_e": {"Pd1": -0.74, "Pd2": -1.13, "Ga1": 0.27, "Ga2": 0.26, "Ga3": 0.02}, "mean_basin_volumes_Å3": {"Ca": 14.1, "Pd": 23.5, "Ga": 17.4, "Ge": 21.3}}, "structure": {"cell": {"a": 4.18, "c": 10.849}, "sites": [["Ca", "2g", 0, 0.5, 0.2508], ["Pd", "1a", 0, 0, 0], ["Pd", "2g", 0, 0.5, 0.6318], ["Ga", "1c", 0.5, 0.5, 0.5], ["Ga", "1d", 0, 0, 0.5], ["Ga", "2g", 0, 0.5, 0.8605], ["Ge", "1b", 0.5, 0.5, 0]], "relaxed_in": "r²SCAN", "starting_structure": "a calculated one from the Alexandria database"}, "ground_state": {"method": "r²SCAN", "program": "our DFT code", "energy_above_hull_meV_per_atom": 53, "magnetic_order": "none"}, "run_times": {"this_property": ["Our DFT code, r²SCAN single point with Bader charges (10 atoms, 432 k-points): 35 s on 4 vCPUs (AMD EPYC)."]}}